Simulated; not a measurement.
{"material": "amorphous SiO₂/largely crystalline HfO₂ with an oxide layer of 75% Al and 25% Lu", "family": "dipole layers between amorphous silica and largely crystalline hafnia", "design": {"dopant": "Al", "codopant": "Lu", "share": 25}, "added_cations_1e14_per_cm2": {"Al": 5.44, "Lu": 1.81}, "method": "Learned potentials made this structure. NEP89 quenched the two films, and PET-MAD relaxed them, and then, with every mass set to 25 u, melted the middle of the stack at 5000 K, held it at 3200 K for 4.5 ps, cooled it to 1400 K in 9 ps and then to 100 K, and relaxed it. r²SCAN at 500 eV (PAW, Γ point, dipole correction) then relaxed it for up to 12 steps, towards 0.12 eV/Å. Atoms tagged 0 stayed where the potentials put them, and those tagged 2 moved as one body. The undoped stacks' and crystalline oxides' values were calculated beforehand in the DFT code, with the same PAW files. A threshold shift is the vacuum step of a blank, which is the same stack with a layer of HfO₂, less this stack's.", "check_against_measurements": "This method missed its check: for six elements, differences between mean shifts were 0.32 V off, where 0.25 was allowed and predicting no change gives 0.44. That supports a large change's direction, and not its size. The other quantities are unchecked. Measured with Al alone, in other stacks: +40 mV for each 10¹⁴/cm² (Suarez-Segovia et al., IEEE Electron Device Letters), and +0.12 V for 0.56 nm of its oxide (Zheng et al., IEEE Transactions on Electron Devices, 2022). No measured shift was compared for Lu.", "limits": "There is no silicon channel, gate metal or fixed charge, and the layer was put at the interface by hand. The potentials have no explicit long-range electrostatics. PET-MAD's energies favour large dipoles more than r²SCAN's do, so it probably exaggerates differences between layers. The slab's free faces can set its gap. The melt's height is fixed by an assumed volume for each oxide, which the added thickness mostly repeats.", "note": "This is one small glass. Its step scatters from glass to glass by 0.6 to 1.2 V, depending on the layer, so only the mean of many is a prediction. A state's shares are as the DFT code divides it among the atoms, and another division would give other shares.", "zero_of_the_shifts": "The blank only adds HfO₂ to HfO₂, which should shift nothing, yet its vacuum step lies 0.26 ± 0.05 V from that of the stack with no layer, for an unknown cause. So the zero of these shifts is unsure by about that much, and those from the blank were mostly more negative than the measured ones. This layer's mean shift is negative from the blank and positive from the stack with no layer, so the calculation doesn't show which way it moves a threshold.", "threshold_shift_of_all_cells_V": {"mean": -0.041, "standard_error": 0.077, "cells": 127, "mean_from_the_stack_with_no_layer": 0.223}, "r2SCAN": {"vacuum_step_hafnia_less_silica_eV": 0.489, "slab_gap_eV": 3.73, "highest_filled_state_shares": {"O": 0.93, "Si": 0.0, "Hf": 0.06, "Lu": 0.0, "Al": 0.0}, "lowest_empty_state_shares": {"O": 0.65, "Si": 0.18, "Hf": 0.07, "Lu": 0.09, "Al": 0.01}, "threshold_shift_V": -0.943, "largest_force_left_eV_per_angstrom": 0.077, "dopants": {"Al": {"effective_coordination_number": 4.63, "oxygen_bond_angstrom": 1.833, "share_of_its_oxygens_on_Si": 0.3, "share_of_its_oxygens_on_Hf": 0.74}, "Lu": {"effective_coordination_number": 4.82, "oxygen_bond_angstrom": 2.171, "share_of_its_oxygens_on_Si": 0.75, "share_of_its_oxygens_on_Hf": 0.38}}, "Si_O_Si_bridges": 40, "oxygens_on_one_Si": 16, "O_O_bonds": 0}, "structure_from_the_learned_potentials": {"cell_angstrom": [10.5, 10.5, 29.0], "elements": "O O Si Si Si O O O Si O O Si O O Si O Si O Si Si O O O O O Si O Si O O O O Si O Si Si O O Si O O O O Si O O O O O O Si O O Si O O O O O O Si O Si O Si Si O O O Si Si O O O O O O O Hf O O Hf O Hf O Hf Hf O Hf O Hf Hf O O Hf O O O Hf O O O O O O Hf O O Hf O O Hf O O Hf O Hf O Hf O Hf Hf Hf O Hf O Hf O O O Hf O O O O O O O O O Hf O O Hf O O Lu O O O Al Lu O O Al Al O Al Al Al O O O O", "tags": "11100011100110011011101000011110000000100010011110101111001111101011100022111121112122111221121122212221122111211111211112212211121212112211111211111111111111111111", "positions_angstrom": [[4.275, 9.269, 10.585], [1.824, 10.164, 10.428], [0.881, 6.59, 11.218], [5.177, 0.056, 7.029], [10.236, 8.836, 7.415], [8.065, 0.122, 8.728], [2.649, 4.208, 14.313], [1.255, 2.196, 10.495], [5.701, 2.314, 11.83], [1.141, 4.42, 7.809], [4.697, 5.555, 5.848], [1.59, 5.425, 13.935], [9.631, 0.673, 10.806], [2.021, 5.082, 5.444], [1.091, 3.98, 6.242], [1.927, 7.819, 11.442], [2.789, 9.168, 11.254], [6.965, 6.523, 6.992], [9.06, 10.026, 9.841], [4.874, 4.712, 9.766], [1.081, 6.163, 9.68], [5.476, 10.496, 8.592], [8.098, 6.746, 9.427], [4.266, 1.364, 6.63], [8.49, 2.088, 6.999], [3.159, 6.142, 5.974], [2.283, 10.496, 5.658], [4.938, 0.203, 10.079], [1.288, 5.483, 12.333], [0.295, 5.126, 14.819], [5.033, 6.026, 10.828], [9.384, 10.019, 6.619], [2.674, 8.983, 6.172], [4.204, 9.258, 6.75], [2.622, 1.268, 6.642], [8.585, 3.684, 6.656], [8.774, 4.814, 7.836], [2.877, 6.382, 7.562], [2.213, 1.105, 9.784], [6.706, 0.15, 6.423], [2.934, 7.616, 5.29], [1.292, 8.655, 7.004], [0.837, 1.082, 12.836], [8.154, 0.487, 7.15], [1.854, 2.555, 6.064], [8.264, 8.99, 10.783], [3.261, 4.681, 9.476], [7.021, 2.526, 12.772], [5.512, 3.488, 10.648], [9.471, 7.399, 7.222], [6.691, 4.957, 14.484], [7.084, 4.106, 6.065], [7.164, 6.973, 11.932], [0.063, 1.755, 11.548], [6.012, 0.858, 11.082], [4.914, 7.791, 13.2], [10.009, 3.853, 5.809], [5.543, 4.683, 8.212], [2.422, 6.765, 14.371], [9.829, 6.991, 11.451], [8.343, 7.384, 10.896], [7.511, 6.858, 18.342], [9.439, 9.664, 15.876], [2.164, 1.002, 8.202], [5.618, 6.619, 12.246], [2.068, 5.464, 8.625], [9.784, 3.051, 12.042], [3.764, 1.337, 10.116], [6.573, 6.275, 15.514], [8.352, 6.4, 7.854], [6.032, 5.204, 6.738], [10.206, 9.215, 8.996], [9.398, 3.28, 22.065], [1.893, 10.141, 21.446], [2.156, 1.678, 19.926], [0.734, 1.376, 17.986], [9.468, 9.3, 14.308], [2.431, 4.949, 19.801], [3.335, 8.541, 21.895], [3.366, 2.35, 16.795], [4.972, 3.595, 18.766], [8.673, 1.289, 18.318], [9.977, 8.625, 23.71], [5.982, 3.54, 20.796], [1.923, 1.546, 23.371], [3.104, 1.504, 21.708], [4.369, 9.639, 14.28], [5.025, 5.63, 20.542], [7.023, 1.723, 15.332], [4.152, 3.323, 21.861], [8.71, 1.362, 21.86], [0.744, 0.086, 19.691], [1.476, 8.859, 19.003], [6.834, 4.697, 22.606], [6.022, 10.441, 20.804], [1.27, 4.113, 17.454], [9.789, 6.975, 21.824], [7.236, 7.688, 23.636], [5.96, 6.561, 22.684], [3.201, 0.055, 17.634], [9.904, 10.116, 21.57], [1.528, 3.497, 21.572], [2.004, 8.592, 23.525], [6.834, 2.154, 21.873], [2.942, 9.677, 12.781], [0.65, 6.867, 23.285], [1.747, 6.756, 21.586], [3.795, 5.052, 16.448], [6.023, 7.498, 19.688], [3.382, 7.747, 20.048], [1.916, 4.972, 23.594], [4.658, 1.608, 18.148], [9.544, 9.98, 18.638], [7.395, 1.068, 19.724], [10.096, 3.762, 16.145], [2.786, 0.344, 14.936], [8.743, 5.184, 21.826], [4.819, 1.505, 20.154], [0.811, 3.217, 19.345], [5.43, 5.436, 13.463], [1.227, 6.783, 19.514], [3.047, 5.117, 21.886], [0.535, 3.329, 23.266], [2.383, 6.75, 17.883], [8.406, 8.484, 22.231], [9.919, 1.364, 23.553], [3.44, 8.6, 18.161], [10.271, 4.934, 19.879], [9.918, 1.758, 20.087], [7.403, 10.278, 22.229], [4.246, 6.512, 15.153], [9.94, 5.155, 23.606], [5.891, 0.276, 14.575], [5.42, 8.332, 21.448], [7.414, 6.797, 21.235], [6.451, 1.588, 17.232], [3.965, 6.708, 22.946], [4.331, 10.465, 22.133], [4.15, 8.385, 15.837], [7.591, 8.878, 19.986], [3.953, 5.338, 18.536], [5.186, 9.425, 19.062], [4.94, 6.998, 18.009], [0.711, 10.214, 23.159], [8.844, 2.686, 14.836], [9.305, 3.172, 17.951], [0.982, 9.767, 13.964], [4.381, 2.184, 12.738], [7.711, 4.506, 19.983], [1.232, 2.447, 15.521], [2.517, 3.751, 16.188], [2.553, 2.128, 13.675], [8.953, 5.379, 16.908], [8.707, 8.379, 16.698], [7.903, 6.749, 16.612], [8.534, 3.34, 13.179], [8.538, 0.479, 16.3], [8.838, 5.369, 18.791], [8.721, 8.413, 18.664], [1.887, 0.96, 16.621], [0.571, 10.03, 16.067], [9.844, 7.104, 18.94], [6.27, 3.605, 15.23], [8.047, 4.948, 13.657]]}, "structure_after_r2SCAN": {"cell_angstrom": [10.5, 10.5, 29.0], "elements": "O O Si Si Si O O O Si O O Si O O Si O Si O Si Si O O O O O Si O Si O O O O Si O Si Si O O Si O O O O Si O O O O O O Si O O Si O O O O O O Si O Si O Si Si O O O Si Si O O O O O O O Hf O O Hf O Hf O Hf Hf O Hf O Hf Hf O O Hf O O O Hf O O O O O O Hf O O Hf O O Hf O O Hf O Hf O Hf O Hf Hf Hf O Hf O Hf O O O Hf O O O O O O O O O Hf O O Hf O O Lu O O O Al Lu O O Al Al O Al Al Al O O O O", "tags": "11100011100110011011101000011110000000100010011110101111001111101011100022111121112122111221121122212221122111211111211112212211121212112211111211111111111111111111", "positions_angstrom": [[4.276, 9.219, 10.454], [1.817, 10.158, 10.322], [0.898, 6.634, 11.171], [5.177, 0.056, 7.029], [10.236, 8.836, 7.415], [8.065, 0.122, 8.728], [2.765, 4.189, 14.08], [1.336, 2.239, 10.484], [5.761, 2.304, 11.776], [1.141, 4.42, 7.809], [4.697, 5.555, 5.848], [1.81, 5.487, 13.789], [9.643, 0.78, 10.664], [2.021, 5.082, 5.444], [1.091, 3.98, 6.242], [1.869, 7.915, 11.458], [2.802, 9.19, 11.148], [6.965, 6.523, 6.992], [9.077, 10.048, 9.828], [4.869, 4.728, 9.76], [1.104, 6.26, 9.618], [5.476, 10.496, 8.592], [8.115, 6.788, 9.405], [4.266, 1.364, 6.63], [8.49, 2.088, 6.999], [3.159, 6.142, 5.974], [2.283, 10.496, 5.658], [4.953, 0.182, 10.072], [1.442, 5.523, 12.194], [0.468, 5.233, 14.624], [5.026, 6.071, 10.756], [9.384, 10.019, 6.619], [2.674, 8.983, 6.172], [4.204, 9.258, 6.75], [2.622, 1.268, 6.642], [8.585, 3.684, 6.656], [8.774, 4.814, 7.836], [2.877, 6.382, 7.562], [2.242, 1.117, 9.773], [6.706, 0.15, 6.423], [2.934, 7.616, 5.29], [1.292, 8.655, 7.004], [0.78, 1.067, 12.723], [8.154, 0.487, 7.15], [1.854, 2.555, 6.064], [8.332, 9.027, 10.812], [3.249, 4.672, 9.466], [7.111, 2.532, 12.656], [5.51, 3.495, 10.626], [9.471, 7.399, 7.222], [6.742, 5.042, 14.29], [7.084, 4.106, 6.065], [7.166, 7.01, 11.854], [0.071, 1.812, 11.461], [6.054, 0.833, 11.038], [4.994, 7.942, 13.059], [10.009, 3.853, 5.809], [5.543, 4.683, 8.212], [2.67, 6.782, 14.26], [9.842, 6.967, 11.424], [8.373, 7.414, 10.88], [7.632, 6.846, 18.064], [9.512, 9.726, 15.622], [2.164, 1.002, 8.202], [5.615, 6.701, 12.169], [2.068, 5.464, 8.625], [9.833, 3.153, 11.869], [3.787, 1.32, 10.126], [6.677, 6.389, 15.287], [8.352, 6.4, 7.854], [6.032, 5.204, 6.738], [10.206, 9.215, 8.996], [9.573, 3.337, 21.723], [2.067, 10.198, 21.104], [2.354, 1.759, 19.568], [0.796, 1.47, 17.678], [9.53, 9.336, 14.061], [2.563, 4.996, 19.478], [3.509, 8.598, 21.553], [3.471, 2.351, 16.479], [5.052, 3.622, 18.465], [8.883, 1.376, 18.042], [10.151, 8.682, 23.368], [6.166, 3.563, 20.503], [2.098, 1.603, 23.029], [3.278, 1.562, 21.366], [4.472, 9.762, 14.085], [5.204, 5.688, 20.172], [7.129, 1.803, 15.111], [4.327, 3.38, 21.519], [8.884, 1.419, 21.518], [0.928, 0.139, 19.359], [1.624, 8.848, 18.799], [7.008, 4.754, 22.263], [6.199, 10.468, 20.477], [1.426, 4.176, 17.186], [9.964, 7.032, 21.482], [7.41, 7.745, 23.294], [6.135, 6.618, 22.342], [3.194, 0.136, 17.471], [10.078, 10.173, 21.228], [1.702, 3.554, 21.229], [2.178, 8.65, 23.183], [7.012, 2.21, 21.587], [3.026, 9.827, 12.599], [0.824, 6.924, 22.943], [1.921, 6.814, 21.244], [3.946, 5.017, 16.223], [6.13, 7.55, 19.323], [3.662, 7.73, 19.693], [2.09, 5.029, 23.252], [4.749, 1.662, 17.876], [9.709, 10.025, 18.348], [7.628, 1.115, 19.456], [10.248, 3.836, 15.887], [2.825, 0.389, 14.742], [8.917, 5.242, 21.484], [5.023, 1.555, 19.856], [0.985, 3.296, 19.078], [5.433, 5.53, 13.36], [1.339, 6.802, 19.164], [3.221, 5.174, 21.544], [0.709, 3.386, 22.923], [2.534, 6.819, 17.535], [8.58, 8.541, 21.889], [10.093, 1.421, 23.211], [3.543, 8.688, 17.865], [10.404, 5.008, 19.59], [10.122, 1.812, 19.79], [7.577, 10.335, 21.887], [4.452, 6.678, 15.271], [10.114, 5.212, 23.264], [6.039, 0.314, 14.401], [5.594, 8.39, 21.106], [7.572, 6.86, 20.888], [6.546, 1.656, 16.991], [4.139, 6.765, 22.604], [4.505, 10.522, 21.791], [4.187, 8.627, 15.689], [7.707, 8.933, 19.629], [4.105, 5.383, 18.272], [5.32, 9.484, 18.698], [5.073, 7.029, 17.505], [0.885, 10.271, 22.817], [8.956, 2.779, 14.63], [9.427, 3.332, 17.728], [1.074, 9.695, 13.771], [4.488, 2.119, 12.721], [7.852, 4.507, 19.667], [1.306, 2.495, 15.263], [2.659, 3.78, 15.925], [2.552, 2.134, 13.446], [9.06, 5.436, 16.56], [8.757, 8.467, 16.44], [8.035, 6.818, 16.351], [8.59, 3.431, 13.012], [8.661, 0.566, 16.038], [8.957, 5.28, 18.436], [8.87, 8.46, 18.365], [1.984, 1.03, 16.354], [0.639, 10.034, 15.84], [9.995, 7.142, 18.55], [6.387, 3.698, 15.064], [8.07, 5.031, 13.418]]}, "run_times": ["melt and quench of 2 cells with the learned potential PET-MAD, 64 runs (164 atoms): 2,126 to 6,002 s each on 4 vCPUs (AMD EPYC, Intel Xeon).", "r²SCAN relaxation, 128 runs (164 atoms): 113 to 1,000 s each on 16 vCPUs (AMD EPYC, Intel Xeon).", "HSE06 single point, 4 runs (164 atoms): 379 to 558 s each on 16 vCPUs (AMD EPYC)."]}